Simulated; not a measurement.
{"formula": "La5YAu6", "space_group": "Immm", "property": "optical response and colour of a metal", "method": {"name": "r²SCAN", "program": "dft", "known_error": "In our tests on 21 metals, its reflectance near 633 nm missed the measured one by 4 percentage points in the median, but by 19 to 28 in copper, TiN and AuAl₂, and in an earlier test by 38 in VN."}, "notes": ["The spectrum is that of independent particles, without local fields or spin–orbit coupling. The free electrons' damping isn't calculated, but taken as 0.1 eV. The transitions between bands are smeared by 0.1 eV, and their lifetimes, which would smooth peaks and dips, are left out.", "A reflectance is a flat surface's at normal incidence, and the colour is that of its mirror reflection in daylight. They and ε are means over polarisations. The film is free-standing and has that mean ε, and the sunlight is AM1.5G. The sphere is far smaller than the wavelength, and a value for a range is a mean over photon energy. The dip is the lowest clear local minimum from 390 to 750 nm, and its place is only rough.", "r²SCAN puts the filled d bands of Au too high, so any transitions from them begin too low, in a true metal by some tenths of an eV. r²SCAN misplaces the f levels of La, so the transitions from or to them are unreliable.", "The lowest plasmon is taken as the first energy at which ε₁ rises through zero with an ε₂ under 2, or under 5 if that zero is sharp. The strongest peak of energy loss can lie far higher. Over 8 eV ε₁ often grazes zero, so the plasmon can be many eV wide, and another zero could have counted. Its energy hasn't been tested against measurement."], "structure": {"cell": {"a": 5.259, "b": 7.516, "c": 15.861}, "sites": [["La", "2a", 0, 0, 0], ["La", "4i", 0, 0, 0.3281], ["La", "4j", 0.5, 0, 0.1632], ["Y", "2d", 0.5, 0, 0.5], ["Au", "4h", 0, 0.221, 0.5], ["Au", "8l", 0, 0.2645, 0.1584]], "relaxed_in": "r²SCAN", "starting_structure": "a calculated one from the Alexandria database"}, "values": {"unscreened_plasma_energy_of_free_electrons_eV": 4.26, "least_unscreened_plasma_energy_over_polarisations_eV": 4.1, "polarisation_of_plasmon_and_onset": "none, as they are those of the mean ε", "lowest_plasmon_eV": 11.82, "interband_onset_eV": null, "reflectance_percent": {"450 nm": 47, "550 nm": 68, "633 nm": 58, "650 nm": 57}, "permittivity_at_633_nm": {"ε1": -5.1, "ε2": 17}, "dip_in_reflectance": {"wavelength_nm": 720, "reflectance_percent": 56}, "interband_ε2": {"0.5 eV": 60, "0.75 eV": 36, "1 eV": 26, "1.25 eV": 19, "1.5 eV": 14, "2 eV": 17, "3 eV": 4.3, "5 eV": 8.9}, "plasmonic_quality_−ε1/ε2_at_633_nm": 0.3, "colour_CIELAB": {"L*": 84, "a*": -10, "b*": 16, "C*": 19}, "sunlight_absorbed_by_an_opaque_piece_percent": 37, "daylight_through_a_10_nm_film_percent": 34, "width_of_hyperbolic_range_eV": 0.0, "absorption_of_a_small_sphere_in_water_um2_per_um3": {"400 to 700 nm": 33, "700 to 1350 nm": 6.9}, "mean_interband_ε2_from_800_to_2500_nm": 28}, "ground_state": {"method": "r²SCAN", "program": "dft", "energy_above_hull_meV_per_atom": 64, "magnetic_order": "none"}, "notes_on_the_results": {"notes": ["The free electrons' plasma energy is 4.26 eV (4.4 along a, 4.1 along b and 4.3 along c). The mean ε₁ first rises through zero at 3.07 eV, but with an ε₂ of 4.3 that is too damped to count as a plasmon. With such a loss a zero counts only if its width is under a fifth of its energy, and this one's width is 0.88 eV. The lowest zero that is sharp, or has little loss, is the plasmon at 11.82 eV.", "Up to 8 eV, the mean ε₂ of the transitions between bands has a local peak of 12 at 4.7 eV. It is already over 1 at 0.3 eV, the lowest energy that is looked at, so no onset is given. A clear window, in which it stays under 1 just above the plasmon, is looked for only where the plasmon lies under 5 eV.", "Between 0.5 and 5 eV, a small sphere of it in water absorbs with its most prominent peak at 2.88 eV, where its cross-section for each volume is 57 μm² per μm³ and ε is −2.0 + 4.9i for the polarisation that absorbs most. The sphere's plasmon needs ε₁ near −3.5 and a small ε₂.", "From 5.70 eV to 5.80 eV, ε₁ is negative for one polarisation and positive for another. But to count as hyperbolic it has to be larger in size than ε₂ in both, and no such range is 0.05 eV wide. Within that stretch it comes nearest at 5.74 eV, where ε is −0.22 + 7.8i along a, 0.19 + 7.6i along b and −0.09 + 7.9i along c."]}, "run_times": {"this_property": ["r²SCAN single point with independent-particle optics (12 atoms, 192 k-points, 96-point k-mesh for the optics, 244 bands, k·p interpolation between the k-points): 3.2 min on 4 vCPUs (AMD EPYC)."]}}